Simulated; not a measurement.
{"formula": "Ti2MnIr2CuGa2", "space_group": "P-4m2", "property": "altermagnetism and spin splitting", "method": {"name": "r²SCAN", "program": "dft", "known_error": "Its classing of a given order agreed with a second analysis for all 137 antiferromagnets in our tests, so it is as sure as the calculated order and structure."}, "notes": ["In the calculated order, spins are opposed in half of the Mn–Mn pairs at 4.10 Å and in all at 5.79 Å. The real crystal's pattern can be another.", "The values leave out spin–orbit coupling.", "The remaining notes are on the crystal's structure and ground state.", "r²SCAN can give a metal moments that are too large, or that the real one lacks, and can choose the wrong order."], "values": {"is_altermagnet": false, "largest_spin_moment_within_a_sphere_μB": 3.45}, "structure": {"cell": {"a": 4.097, "c": 6.716}, "sites": [["Ti", "2g", 0, 0.5, 0.2572], ["Mn", "1a", 0, 0, 0], ["Ir", "1b", 0.5, 0.5, 0], ["Ir", "1d", 0, 0, 0.5], ["Cu", "1c", 0.5, 0.5, 0.5], ["Ga", "2g", 0, 0.5, 0.7455]], "relaxed_in": "r²SCAN", "starting_structure": "a calculated one from the Open Quantum Materials Database"}, "ground_state": {"method": "r²SCAN", "program": "dft", "energy_above_hull_meV_per_atom": 54, "magnetic_order": "antiferromagnetic"}, "notes_on_the_results": {"notes": ["It isn't an altermagnet, since a translation takes one spin's atoms to the other's, which makes the two spins' bands the same at every k-point. None of the orders that were searched is one."]}}